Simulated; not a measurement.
{"material": "amorphous GeSe", "nominal_atomic_percent": {"Ge": 50.0, "Se": 50.0}, "how_its_cells_were_made": "A learned potential (a NEP) cooled 6 melts of about 100 atoms (starting temperature 1200 K) at 0.7 K/ps, under 0.3 GPa, and another, PET-MAD, annealed them. VASP, in r²SCAN+rVV10 without spin, then relaxed each glass's atoms and volume at 0 K. The melts were cooled under a load, which was chosen to bring six trial glasses near their measured densities. So fast a quench leaves more disorder than a real glass has, and the composition may really crystallise or unmix.", "cell": "Number 5 of 6. One cell's values scatter about the glass's.", "atoms_in_the_cell": {"Ge": 50, "Se": 50}, "structure": {"method": "A learned potential's quench, last relaxed in r²SCAN+rVV10 by our DFT code.", "cubic_cell_side_angstrom": 13.791, "positions_angstrom": {"Ge": [[2.46, 3.03, 8.88], [0.05, 4.44, 0.75], [3.27, 1.91, 1.46], [5.32, 11.69, 1.43], [13.17, 12.0, 12.05], [2.24, 7.97, 8.75], [0.95, 1.95, 10.69], [12.76, 1.04, 9.49], [5.06, 7.28, 1.29], [13.32, 4.63, 3.19], [9.5, 2.95, 0.24], [1.36, 4.27, 5.15], [0.83, 12.83, 7.28], [7.98, 3.74, 12.09], [12.9, 2.12, 0.97], [3.19, 5.9, 7.58], [13.37, 10.66, 7.14], [12.85, 10.07, 0.95], [0.89, 9.8, 11.66], [8.12, 8.26, 8.14], [4.83, 8.64, 3.7], [10.82, 10.6, 7.42], [4.02, 2.26, 7.01], [2.84, 5.6, 11.99], [11.44, 4.5, 11.2], [0.33, 10.07, 4.87], [6.13, 12.12, 7.48], [8.84, 0.49, 10.33], [2.44, 10.52, 0.0], [3.24, 11.2, 10.2], [4.04, 13.57, 6.98], [5.86, 3.81, 13.44], [0.6, 6.85, 3.49], [10.2, 3.18, 2.75], [8.49, 6.32, 13.16], [6.6, 4.22, 5.32], [8.52, 9.67, 0.8], [6.18, 0.2, 12.72], [9.65, 5.18, 7.71], [6.79, 1.84, 2.66], [11.35, 9.08, 11.15], [11.12, 6.72, 10.06], [7.08, 10.81, 11.28], [8.46, 12.7, 8.38], [10.67, 2.3, 10.02], [5.35, 9.69, 7.41], [10.59, 10.83, 3.72], [7.39, 12.34, 4.69], [1.03, 0.04, 12.45], [2.5, 9.64, 3.58]], "Se": [[4.17, 2.21, 12.84], [1.78, 8.08, 1.82], [9.18, 12.59, 3.0], [2.51, 6.42, 4.91], [2.49, 13.32, 9.03], [8.58, 12.73, 12.14], [5.94, 8.39, 9.31], [0.97, 0.54, 1.02], [5.58, 0.19, 3.87], [2.88, 7.98, 11.09], [2.33, 4.16, 1.55], [7.67, 7.34, 1.58], [11.44, 11.72, 13.62], [0.05, 4.1, 11.51], [10.72, 9.09, 1.99], [10.2, 12.95, 6.83], [8.68, 6.24, 9.72], [2.81, 11.64, 2.21], [11.61, 6.51, 7.71], [8.45, 2.43, 4.3], [11.87, 1.5, 3.05], [5.71, 3.91, 2.09], [13.37, 1.07, 7.16], [6.86, 1.78, 10.81], [3.91, 4.69, 9.87], [9.76, 9.52, 5.48], [2.36, 12.89, 5.42], [9.94, 2.86, 7.75], [5.52, 12.33, 9.91], [5.27, 6.01, 12.62], [10.88, 5.26, 13.47], [8.85, 10.57, 9.51], [7.83, 0.82, 0.81], [13.77, 8.93, 8.87], [12.07, 12.58, 9.98], [0.97, 4.54, 7.63], [3.17, 2.73, 4.84], [5.62, 7.93, 5.84], [9.13, 8.57, 12.31], [6.27, 2.95, 7.38], [6.43, 10.43, 3.27], [12.75, 11.86, 3.89], [12.81, 8.12, 4.66], [8.31, 5.88, 5.94], [3.0, 10.0, 7.63], [4.8, 9.58, 13.78], [11.21, 1.48, 13.14], [13.09, 8.26, 12.79], [11.03, 5.22, 3.66], [3.15, 12.64, 12.55]]}}, "density": {"method": "The volume that VASP's r²SCAN+rVV10 gave after the learned potential's quench.", "known_error": "It was about 4% under the measured density in 32 chalcogenide glasses and films.", "g_per_cm3": 4.8}, "thermal_conductivity": {"method": "Calculated by the harmonic theory of Allen and Feldman, in r²SCAN+rVV10 without spin, by our plane-wave PAW DFT code. That relaxed the cell's atoms again at its volume, to 0.003 eV/Å, and found its force constants by perturbation theory, at 300 eV and Γ. They were interpolated to 4×4×4 wavevectors. The long-ranged forces of the Born charges are left out in this cell, and the levels there are smeared by 0.05 eV. A mode's diffusivity sums its couplings to the others by the heat flux, and we gave that sum's delta function a Gaussian's standard deviation of 0.42 meV, which is four spacings of the lower half of the modes. The modes have Bose–Einstein statistics, and the structure is frozen at every temperature. Anharmonicity, the long free paths of sound waves, any electrons' heat and a film's interfaces are left out.", "known_error": "It usually reads low, and it failed its check on changes. For about 35 chalcogenide glasses and films at room temperature, it gave a median of about 0.75 of the measured value, and 0.6 to 1.15 for eight in ten. Most bulk selenides read about 0.7, as did Ge₂Sb₂Te₅, the best-measured film, while one laboratory's films and two Te-rich glasses mostly read high. It followed the changes among bulk Ge–Ga–Se glasses, but among like tellurides it did worse than assuming none. Other temperatures are unchecked, and many such glasses soften or crystallise below 600 K.", "at_300_k_w_per_m_k": 0.217, "along_x_y_and_z_at_300_k_w_per_m_k": [0.251, 0.212, 0.187], "by_temperature_w_per_m_k": {"100 K": 0.191, "150 K": 0.206, "200 K": 0.212, "250 K": 0.215, "300 K": 0.217, "400 K": 0.218, "500 K": 0.219, "600 K": 0.22}, "notes_on_the_results": {"cautions": ["Its response to a field was very uneven, or off by over 10% by the program's estimate, so it was run again without the field."]}}, "run_times": ["r²SCAN+rVV10 relaxation, perturbation theory with a field and Allen–Feldman sums in our DFT code (100 atoms): 887 s on 16 vCPUs (AMD EPYC).", "r²SCAN+rVV10 relaxation, perturbation theory and Allen–Feldman sums in our DFT code (100 atoms): 877 s on 16 vCPUs (AMD EPYC)."]}